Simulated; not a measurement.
{"formula": "ZrFe4Al8", "space_group": "I4/mmm", "property": "shifts of the vibrations at Γ with pressure", "method": {"name": "harmonic modes at Γ, from force constants by displacements in r²SCAN, in cells with 2% less and more volume, with the shape and atoms relaxed, in the same magnetic order", "program": "The DFT code, with our own scripts for the modes and their slopes", "known_error": "In our only test on a metal, Sb, the slope was nearly twice the measured one, while in 14 insulators without moments, half of 62 measured slopes, all under 10 cm⁻¹ per GPa, were met within 0.4."}, "notes": ["A Grüneisen parameter is −d ln ν/d ln V, and a slope is that times the frequency over the bulk modulus, both at zero pressure and 0 K.", "In our tests, two codes' Grüneisen parameters differed by up to 0.15 for lines above 170 cm⁻¹, and mostly by up to 0.4 for those from 90 to 150, and none under 90 was compared. For a line near 90 cm⁻¹ that pressure softens fast, they were −5.9 and −4.4.", "In our tests on 20 non-magnetic metals in r²SCAN, 1.5 times the k-points along each axis changed the highest line's Grüneisen parameter by 3% or less in 18, and by 10 and 14% in the other two.", "The k-points can move a metal's low modes far: in our tests a denser mesh raised one by half in one metal, and made a large imaginary one real in another.", "The remaining notes are on the crystal's structure and ground state.", "r²SCAN can give a metal moments that are too large, or that the real one lacks, and can choose the wrong order."], "caution": "Some of these results are doubtful; see the notes after them.", "values": {"highest_mode_slope_cm-1_per_GPa": 5.0, "highest_mode_gruneisen_parameter": 1.54, "least_gruneisen_parameter_of_modes_from_50_cm-1": 0.83, "modes": [{"frequency_cm-1": 142, "symmetry": "Eu", "allowed_in": "infrared", "gruneisen_parameter": 1.4, "slope_cm-1_per_GPa": 1.5, "kinetic_energy_and_motion": "Zr 61%, Fe 23%, Al 16%"}, {"frequency_cm-1": 152, "symmetry": "A2u", "allowed_in": "infrared", "gruneisen_parameter": 1.9, "slope_cm-1_per_GPa": 2.3, "kinetic_energy_and_motion": "Zr 78%, Fe 16%"}, {"frequency_cm-1": 156, "symmetry": "B1u", "allowed_in": "neither Raman nor infrared", "gruneisen_parameter": 1.4, "slope_cm-1_per_GPa": 1.7, "kinetic_energy_and_motion": "Fe 100%"}, {"frequency_cm-1": 182, "symmetry": "B1g", "allowed_in": "Raman", "gruneisen_parameter": 1.41, "slope_cm-1_per_GPa": 2.0, "kinetic_energy_and_motion": "Al 100%"}, {"frequency_cm-1": 183, "symmetry": "Eg", "allowed_in": "Raman", "gruneisen_parameter": 1.57, "slope_cm-1_per_GPa": 2.2, "kinetic_energy_and_motion": "Al 100%"}, {"frequency_cm-1": 192, "symmetry": "B2u", "allowed_in": "neither Raman nor infrared", "gruneisen_parameter": 1.61, "slope_cm-1_per_GPa": 2.4, "kinetic_energy_and_motion": "Al 100%"}, {"frequency_cm-1": 217, "symmetry": "A2u", "allowed_in": "infrared", "gruneisen_parameter": 1.36, "slope_cm-1_per_GPa": 2.3, "kinetic_energy_and_motion": "Fe 57%, Al 40%"}, {"frequency_cm-1": 218, "symmetry": "A1u", "allowed_in": "neither Raman nor infrared", "gruneisen_parameter": 1.73, "slope_cm-1_per_GPa": 2.9, "kinetic_energy_and_motion": "Fe 100%"}, {"frequency_cm-1": 219, "symmetry": "Eu", "allowed_in": "infrared", "gruneisen_parameter": 1.31, "slope_cm-1_per_GPa": 2.2, "kinetic_energy_and_motion": "Fe 87%"}, {"frequency_cm-1": 243, "symmetry": "B1u", "allowed_in": "neither Raman nor infrared", "gruneisen_parameter": 1.7, "slope_cm-1_per_GPa": 3.2, "kinetic_energy_and_motion": "Fe 100%"}, {"frequency_cm-1": 246, "symmetry": "B2u", "allowed_in": "neither Raman nor infrared", "gruneisen_parameter": 0.83, "slope_cm-1_per_GPa": 1.6, "kinetic_energy_and_motion": "Fe 95%"}, {"frequency_cm-1": 251, "symmetry": "Eu", "allowed_in": "infrared", "gruneisen_parameter": 1.24, "slope_cm-1_per_GPa": 2.4, "kinetic_energy_and_motion": "Fe 51%, Al 45%"}, {"frequency_cm-1": 266, "symmetry": "Eu", "allowed_in": "infrared", "gruneisen_parameter": 1.38, "slope_cm-1_per_GPa": 2.9, "kinetic_energy_and_motion": "Al 62%, Fe 37%"}, {"frequency_cm-1": 271, "symmetry": "B2g", "allowed_in": "Raman", "gruneisen_parameter": 1.78, "slope_cm-1_per_GPa": 3.7, "kinetic_energy_and_motion": "Al 100%"}, {"frequency_cm-1": 276, "symmetry": "A2u", "allowed_in": "infrared", "gruneisen_parameter": 1.26, "slope_cm-1_per_GPa": 2.7, "kinetic_energy_and_motion": "Fe 73%, Al 25%"}, {"frequency_cm-1": 279, "symmetry": "A2g", "allowed_in": "neither Raman nor infrared", "gruneisen_parameter": 1.58, "slope_cm-1_per_GPa": 3.4, "kinetic_energy_and_motion": "Al 100%"}, {"frequency_cm-1": 283, "symmetry": "Eu", "allowed_in": "infrared", "gruneisen_parameter": 1.36, "slope_cm-1_per_GPa": 3.0, "kinetic_energy_and_motion": "Al 72%, Fe 18%"}, {"frequency_cm-1": 300, "symmetry": "A1g", "allowed_in": "Raman", "gruneisen_parameter": 1.71, "slope_cm-1_per_GPa": 4.0, "kinetic_energy_and_motion": "Al 100%"}, {"frequency_cm-1": 308, "symmetry": "B1g", "allowed_in": "Raman", "gruneisen_parameter": 1.82, "slope_cm-1_per_GPa": 4.3, "kinetic_energy_and_motion": "Al 100%"}, {"frequency_cm-1": 330, "symmetry": "A1g", "allowed_in": "Raman", "gruneisen_parameter": 1.6, "slope_cm-1_per_GPa": 4.1, "kinetic_energy_and_motion": "Al 100%"}, {"frequency_cm-1": 332, "symmetry": "A2g", "allowed_in": "neither Raman nor infrared", "gruneisen_parameter": 1.52, "slope_cm-1_per_GPa": 3.9, "kinetic_energy_and_motion": "Al 100%"}, {"frequency_cm-1": 340, "symmetry": "Eu", "allowed_in": "infrared", "gruneisen_parameter": 1.74, "slope_cm-1_per_GPa": 4.6, "kinetic_energy_and_motion": "Al 74%, Fe 26%"}, {"frequency_cm-1": 353, "symmetry": "Eg", "allowed_in": "Raman", "gruneisen_parameter": 1.33, "slope_cm-1_per_GPa": 3.6, "kinetic_energy_and_motion": "Al 100%"}, {"frequency_cm-1": 362, "symmetry": "B2u", "allowed_in": "neither Raman nor infrared", "gruneisen_parameter": 1.44, "slope_cm-1_per_GPa": 4.0, "kinetic_energy_and_motion": "Al 95%"}, {"frequency_cm-1": 365, "symmetry": "A2u", "allowed_in": "infrared", "gruneisen_parameter": 1.41, "slope_cm-1_per_GPa": 4.0, "kinetic_energy_and_motion": "Al 88%"}, {"frequency_cm-1": 408, "symmetry": "B2g", "allowed_in": "Raman", "gruneisen_parameter": 1.69, "slope_cm-1_per_GPa": 5.3, "kinetic_energy_and_motion": "Al 100%"}, {"frequency_cm-1": 420, "symmetry": "Eu", "allowed_in": "infrared", "gruneisen_parameter": 1.54, "slope_cm-1_per_GPa": 5.0, "kinetic_energy_and_motion": "Al 84%, Fe 16%"}], "bulk_modulus_GPa": 129, "percent_change_of_axes_for_1_percent_of_volume": {"a": 0.34, "c": 0.33}}, "structure": {"cell": {"a": 8.604, "c": 4.952}, "sites": [["Zr", "2a", 0, 0, 0], ["Fe", "8f", 0.25, 0.25, 0.25], ["Al", "8i", 0.3381, 0, 0], ["Al", "8j", 0.2838, 0.5, 0]], "relaxed_in": "r²SCAN", "starting_structure": "a calculated one from the Materials Project"}, "ground_state": {"method": "r²SCAN", "program": "dft", "energy_above_hull_meV_per_atom": 0, "magnetic_order": "ferromagnetic"}, "notes_on_the_results": {"notes": ["If it's really a metal, free electrons largely hide the infrared lines.", "A separate calculation of its harmonic spectrum, by frozen waves, found no imaginary mode at its own wavevectors."]}, "run_times": {"this_property": ["r²SCAN relaxation in a fixed cell, 5 runs (13 atoms, 500 k-points, spin-polarised): from 11 s (1 step) to 23 s (3 steps) on 16 vCPUs (AMD EPYC), summing to 89 s.", "r²SCAN finite-difference Γ-point phonons with their ground state, 3 runs (13 atoms, 500 k-points, spin-polarised): 6.7 to 6.8 min each on 16 vCPUs (AMD EPYC), summing to 20 min.", "Together these used 5.8 vCPU-hours."]}}